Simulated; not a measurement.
{"formula": "CeRuSn3", "space_group": "Pm-3n", "property": "a calculation that gave no result", "of": {"calculation": "relaxation and ground state"}, "method": {"name": "r²SCAN", "program": "dft"}, "structure": {"cell": {"a": 9.82}, "sites": [["Ce", "2a", 0, 0, 0], ["Ce", "6c", 0.25, 0, 0.5], ["Ru", "8e", 0.25, 0.25, 0.25], ["Sn", "24k", 0, 0.1548, 0.3176]], "relaxed_in": null, "starting_structure": "a calculated one from the Materials Project"}, "notes_on_the_results": {"notes": ["It was stopped before it finished."]}, "run_times": {"relaxation_and_ground_state": ["The learned potential PET-MAD, first guess at the structure, which DFT may not use (40 atoms): 8 s on 4 vCPUs (AMD EPYC).", "r²SCAN single point, 11 runs (spin-polarised): from 2.9 min (40 atoms, 3×3×3 k-mesh) to 4.2 h (80 atoms, 4×4×4 k-mesh) on 16 vCPUs (Intel Xeon), summing to 7.4 h.", "r²SCAN single point, 8 runs (spin-polarised): from 24 min (40 atoms, 54 k-points, light settings) to 73 min (80 atoms, 3×3×3 k-mesh, light settings) on 32 vCPUs, summing to 5.3 h.", "r²SCAN relaxation, 3 runs (40 atoms, 54 k-points, spin-polarised, 5 steps): 13 to 60 min each on 16 vCPUs (Intel Xeon), summing to 89 min.", "r²SCAN relaxation, 4 runs (40 atoms, spin-polarised): from 79 min (54 k-points, 6 steps) to 4.6 h (128 k-points, 6 steps) on 32 vCPUs, summing to 13 h.", "r²SCAN single point (40 atoms, 54 k-points, light settings): 23 s on 16 vCPUs (Intel Xeon).", "r²SCAN single point, with its SCF unconverged, 6 runs (40 atoms, spin-polarised): from 14 min (54 k-points, light settings) to 99 min (128 k-points) on 16 vCPUs (Intel Xeon), summing to 3.8 h.", "r²SCAN relaxation, with its SCF unconverged, 5 runs (spin-polarised): from 22 min (40 atoms, 48 k-points) to 74 min (80 atoms, 3×3×3 k-mesh) on 16 vCPUs, summing to 3.3 h.", "r²SCAN relaxation, unfinished (80 atoms, 3×3×3 k-mesh, spin-polarised): 5.0 h on 32 vCPUs (Intel Xeon).", "Together these used 995 vCPU-hours."]}}